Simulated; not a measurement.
{"formula": "Y2Ni12P7", "space_group": "P-6", "property": "optical response and colour of a metal", "method": {"name": "r²SCAN", "program": "dft", "known_error": "In our tests on 21 metals, its reflectance near 633 nm missed the measured one by 4 percentage points in the median, but by 19 to 28 in copper, TiN and AuAl₂, and in an earlier test by 38 in VN."}, "notes": ["The spectrum is that of independent particles, without local fields or spin–orbit coupling. The free electrons' damping isn't calculated, but taken as 0.1 eV. The transitions between bands are smeared by 0.1 eV, and their lifetimes, which would smooth peaks and dips, are left out.", "A reflectance is a flat surface's at normal incidence, and the colour is that of its mirror reflection in daylight. They and ε are means over polarisations. The film is free-standing and has that mean ε, and the sunlight is AM1.5G. The sphere is far smaller than the wavelength, and a value for a range is a mean over photon energy.", "The lowest plasmon is taken as the first energy at which ε₁ rises through zero with an ε₂ under 2, or under 5 if that zero is sharp. The strongest peak of energy loss can lie far higher. Over 8 eV ε₁ often grazes zero, so the plasmon can be many eV wide, and another zero could have counted. Its energy hasn't been tested against measurement."], "values": {"unscreened_plasma_energy_of_free_electrons_eV": 1.94, "least_unscreened_plasma_energy_over_polarisations_eV": 1.24, "polarisation_of_plasmon_and_onset": "along c", "lowest_plasmon_eV": 19.93, "interband_onset_eV": null, "reflectance_percent": {"450 nm": 40, "550 nm": 46, "633 nm": 49, "650 nm": 49}, "permittivity_at_633_nm": {"ε1": -0.04, "ε2": 15}, "interband_ε2": {"0.5 eV": 92, "0.75 eV": 47, "1 eV": 41, "1.25 eV": 29, "1.5 eV": 20, "2 eV": 14, "3 eV": 11, "5 eV": 6.8}, "plasmonic_quality_−ε1/ε2_at_633_nm": 0.0, "colour_CIELAB": {"L*": 73, "a*": 1, "b*": 6, "C*": 6}, "sunlight_absorbed_by_an_opaque_piece_percent": 46, "daylight_through_a_10_nm_film_percent": 33, "width_of_hyperbolic_range_eV": 0.0, "absorption_of_a_small_sphere_in_water_um2_per_um3": {"400 to 700 nm": 18, "700 to 1350 nm": 6.3}, "mean_interband_ε2_from_800_to_2500_nm": 41}, "structure": {"cell": {"a": 8.977, "c": 3.671}, "sites": [["Y", "1a", 0, 0, 0], ["Y", "1d", "1/3", "2/3", 0.5], ["Ni", "3j", 0.0994, 0.3945, 0], ["Ni", "3j", 0.3929, 0.211, 0], ["Ni", "3k", 0.0475, 0.7635, 0.5], ["Ni", "3k", 0.5468, 0.1203, 0.5], ["P", "1e", "2/3", "1/3", 0], ["P", "3j", 0.0737, 0.6295, 0], ["P", "3k", 0.2633, 0.0384, 0.5]], "relaxed_in": "r²SCAN", "starting_structure": "a calculated one from the Materials Project"}, "ground_state": {"method": "r²SCAN", "program": "dft", "energy_above_hull_meV_per_atom": 0, "magnetic_order": "none"}, "notes_on_the_results": {"notes": ["The free electrons' plasma energy is 1.94 eV (1.2 across c and 2.9 along c). The plasmon is given for light polarised along c, where the crystal conducts best. That polarisation's ε₁ first rises through zero at 1.72 eV, but with an ε₂ of 12 that is too damped to count as a plasmon. The lowest zero that is sharp, or has little loss, is the plasmon at 19.93 eV.", "Up to 8 eV, the mean ε₂ of the transitions between bands has a local peak of 8.4 at 6.0 eV. For light polarised along c, the ε₂ of the transitions between bands is already over 1 at 0.3 eV, the lowest energy that is looked at, so no onset is given. A clear window, in which it stays under 1 just above the plasmon, is looked for only where the plasmon lies under 5 eV.", "At 633 nm, by axis, ε is −1.8 + 15i across c and 3.5 + 13i along c. Depending on the polarisation, it reflects 52% across c and 43% along c, a contrast of 9 points.", "The absorption of a small sphere of it in water has no strong, clear peak between 0.5 and 5 eV, but rises to 49 μm² per μm³ by 5 eV. The sphere's plasmon needs ε₁ near −3.5 and a small ε₂.", "From 1.73 eV to 2.33 eV, ε₁ is negative for one polarisation and positive for another, and that is the widest of several such stretches. But to count as hyperbolic it has to be larger in size than ε₂ in both, and no such range is 0.05 eV wide. Within that stretch it comes nearest at 1.84 eV, where ε is −3.3 + 16i across c and 2.4 + 12i along c."]}, "run_times": {"this_property": ["r²SCAN single point with independent-particle optics (21 atoms, 300 k-points, 152 empty bands): 53 min on 16 vCPUs (AMD EPYC)."]}}